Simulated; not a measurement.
{"material": "amorphous Si₅₇B₄₃ at 2.171 g/cm³", "nominal_atomic_percent": {"B": 43.0, "Si": 57.0}, "how_its_cells_were_made": "Learned potentials (NEPs) cooled 6 melts of about 100 atoms (starting temperature 2200 to 2500 K) at 5.1 to 20 K/ps, at the stated density. Of several coolings of each, the amorphous one of lowest energy was annealed by the learned potential PET-MAD. The amorphous ones were 6 from NEP89. VASP, in r²SCAN+rVV10 without spin, then relaxed each glass's atoms at 0 K. Springs hindered gas molecules from forming while it was hot. The density is an input. So fast a quench leaves far more dangling bonds than a real film has, and the composition may really crystallise or unmix.", "cells": 6, "density": {"method": "It's an input.", "g_per_cm3": 2.17}, "pressure": {"method": "The static pressure at that density, in r²SCAN+rVV10 by our DFT code.", "known_error": "It was within 1.5 GPa of VASP's in 19 films. It depends on the quench, and isn't a prediction of a deposited film's stress.", "gpa": -4.5}, "thermal_conductivity": {"method": "Calculated by the harmonic theory of Allen and Feldman, in r²SCAN+rVV10 without spin, by our plane-wave PAW DFT code. That relaxed each cell's atoms again at its volume, to 0.003 eV/Å, and found its force constants by perturbation theory, at 500 eV and the k-point (¼, ¼, ¼). They were interpolated to 4×4×4 wavevectors. The long-ranged forces of the Born charges are left out in every cell, where the filled and empty levels at that k-point, which may be a defect's, lie within 0.5 eV, and the levels there are smeared by 0.05 eV. A mode's diffusivity sums its couplings to the others by the heat flux, and we gave that sum's delta function a Gaussian's standard deviation of 1.3 meV, which is four spacings of the lower half of the modes. The modes have Bose–Einstein statistics, and the structure is frozen at every temperature. Anharmonicity, the long free paths of sound waves, any electrons' heat and a film's interfaces are left out.", "known_error": "It failed its check, and can read far too low. For 17 films of silicon nitride, silicon and carbon at room temperature, it gave a median 0.7 of the measured value, and 0.4 to 1.0 for eight in ten. It told them apart no better than one constant does. Hydrogenated silicon came out at a third of the measured value, and a bulk diamond-like carbon at under a tenth. Three carbon films read 0.8 to 1.5 at room temperature, and 0.4 to 0.9 at 100 K.", "numerical_tests": "In tests on ten networks' cells, more k-points moved the value at 300 K by 1% or less, and the Born charges' forces by up to 3%. Twice the atoms raised silicon's by 11%. VASP's force constants, with our own sum, agreed within about 1% in one cell.", "cautions": ["Some of these results are doubtful; see the notes after them."], "at_300_k_w_per_m_k": 0.717, "its_standard_error_over_the_cells": 0.01, "by_cell_at_300_k_w_per_m_k": {"1": 0.688, "2": 0.708, "3": 0.732, "4": 0.741, "5": 0.681, "6": 0.752}, "thermal_diffusivity_at_300_k_mm2_per_s": 0.386, "by_temperature_w_per_m_k": {"100 K": 0.401, "150 K": 0.547, "200 K": 0.632, "250 K": 0.684, "300 K": 0.717, "400 K": 0.754, "500 K": 0.773, "600 K": 0.784}, "notes_on_the_results": {"cautions": ["In cell 4, some interpolated modes away from Γ are imaginary, and are left out.", "In cell 3, halving or doubling the Gaussian changes the value at 300 K by 10%.", "In every cell, halving or doubling the Gaussian changes the value at 100 K by 13 to 18%."]}}, "minimum_thermal_conductivity": {"method": "Cahill and Pohl's formula, for comparison, with the speeds of sound from Voigt's averages of VASP's r²SCAN+rVV10 elastic constants. For those a learned potential proposed how the ions follow a strain.", "known_error": "For 17 films, the value at 300 K was a median 0.75 of the measured one, and 0.55 to 1.5 for eight in ten. It told them apart no better than one constant does.", "longitudinal_and_transverse_speeds_km_per_s": [8.16, 4.95], "at_300_k_w_per_m_k": 1.2, "at_high_temperature_w_per_m_k": 1.6}, "thermodynamics": {"method": "Our harmonic sums over the same r²SCAN+rVV10 modes of our DFT code, at constant volume.", "known_error": "They weren't checked against measurements. They leave out anharmonicity, expansion, the glass transition and the configurational entropy.", "heat_capacity_j_per_g_k": {"100 K": 0.289, "150 K": 0.487, "200 K": 0.645, "250 K": 0.765, "300 K": 0.855, "400 K": 0.974, "500 K": 1.04, "600 K": 1.09}, "vibrational_entropy_at_300_k_j_per_k_and_mole_of_atoms": 16.0, "zero_point_energy_mev_per_atom": 78.7}, "vibrations": {"method": "Our sums over the same harmonic r²SCAN+rVV10 modes and Allen–Feldman diffusivities of our DFT code, with the cells pooled. A participation ratio is 1 where all atoms share a mode's energy equally.", "known_error": "They weren't checked against measurements. In four cells of various glasses, VASP's wavenumbers agreed within about 5 cm⁻¹ (root mean square). So small a cell describes the lowest band poorly, and overstates a localised mode's participation ratio.", "columns": ["per cent of the modes", "their mean diffusivity in mm²/s", "per cent of the conductivity at 300 K", "their mean participation ratio at Γ"], "by_wavenumber_per_cm": {"0 to 100": [2.6, 1.787, 16.7, 0.21], "100 to 200": [16.9, 0.619, 36.6, 0.39], "200 to 300": [15.6, 0.465, 23.7, 0.4], "300 to 400": [17.2, 0.304, 15.2, 0.4], "400 to 500": [16.9, 0.139, 6.0, 0.31], "500 to 600": [8.6, 0.061, 1.1, 0.19], "600 to 700": [7.2, 0.033, 0.4, 0.13], "700 to 800": [6.0, 0.025, 0.2, 0.11], "800 to 900": [4.9, 0.015, 0.1, 0.08], "900 to 1000": [2.7, 0.007, 0.0, 0.05], "1000 to 1100": [0.9, 0.002, 0.0, 0.04], "1100 to 1200": [0.3, 0.0, 0.0, 0.03], "1200 to 1300": [0.1, 0.0, 0.0, 0.02]}}, "run_times": ["r²SCAN+rVV10 relaxation, perturbation theory and Allen–Feldman sums in our DFT code, 6 runs (98 to 102 atoms): 476 to 593 s each on 16 vCPUs (AMD EPYC, Intel Xeon)."]}